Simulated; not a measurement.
{"formula": "KHgPd2F8", "space_group": "P-1", "property": "relaxed structure and formation energy", "method": {"name": "r²SCAN", "program": "dft", "known_error": "On oxides and halides in our tests, it missed measured formation enthalpies by 0.07 eV per atom and volumes by 1% on average. Its competing phases and elements may have used any of our builds. Put on one zero, their energies agreed within 0.13 meV per atom in nine of ten, but about one magnetic run in fifty ended in another state."}, "notes": ["A learned potential took the relaxation's first steps, and DFT finished it. No distortion of lower symmetry was looked for, except any that an order of spins or orbitals brings, so the crystal may be unstable against one.", "The values with spin–orbit coupling rest on a further run, with no atom moved and the spins started along c. All the others leave it out.", "The hull is built from a list of measured and predicted phases of these elements, in the same method. Most of those were relaxed by a learned potential and then loosely by DFT, which in a few left the potential's cell as it was.", "In our tests the cohesive energies of 22 transition metals missed by 0.4 eV per atom on average, and a compound carries its elements' errors in proportion.", "A label such as F1 counts that element's sites, in the structure's order.", "The formation energy is relative to bcc K, solid Hg, fcc Pd (ferromagnetic in r²SCAN, unlike the real metal; the moments lower that metal by about 10 meV per Pd atom) and F₂ molecules.", "Our list of phases has no other structure of this formula, so none was compared.", "Without a U, r²SCAN can turn an insulating oxide or halide with moments into a metal.", "r²SCAN can give a metal moments that are too large, or that the real one lacks, and can choose the wrong order."], "caution": "Some of these results are doubtful; see the notes after them.", "structure": {"cell": {"a": 4.289, "b": 5.333, "c": 8.186, "alpha": 83.5, "beta": 88.41, "gamma": 80.96}, "sites": [["K", "1a", 0, 0, 0], ["Hg", "1b", 0, 0, 0.5], ["Pd", "2i", 0.4933, 0.5025, 0.2738], ["F", "2i", 0.0959, 0.7366, 0.2993], ["F", "2i", 0.1107, 0.7336, 0.7458], ["F", "2i", 0.423, 0.275, 0.4754], ["F", "2i", 0.4352, 0.2859, 0.9256]], "relaxed_in": "r²SCAN", "before_relaxation": {"source": "a calculated one from the Alexandria database", "space_group": "P-1", "cell": {"a": 4.47, "b": 5.42, "c": 8.364, "alpha": 83.03, "beta": 87.89, "gamma": 80.88}, "sites": [["K", "1a", 0, 0, 0], ["Hg", "1b", 0, 0, 0.5], ["Pd", "2i", 0.4938, 0.5056, 0.2772], ["F", "2i", 0.1072, 0.7419, 0.2997], ["F", "2i", 0.1232, 0.734, 0.7431], ["F", "2i", 0.4146, 0.2775, 0.4754], ["F", "2i", 0.4314, 0.2827, 0.9213]]}}, "values": {"formation_energy_eV_per_atom": -1.737, "energy_above_hull_meV_per_atom": 72, "cohesive_energy_eV_per_atom": 3.12, "band_gap_eV": 0.0, "states_at_fermi_level_per_eV_per_atom": 0.19, "unenhanced_sommerfeld_coefficient_mJ_per_K2_per_mol_of_atoms": 0.44, "density_g_per_cm3": 5.46, "volume_Å3_per_atom": 15.31, "magnetic_order": "ferromagnetic", "kind_of_order_is_decided_in_this_method": false, "net_moment_μB_per_formula_unit": 1.0, "formation_energy_with_spin_orbit_eV_per_atom": -1.735, "band_gap_with_spin_orbit_eV": 0.0, "states_at_fermi_level_with_spin_orbit_per_eV_per_atom": 0.2, "dimensions_of_bonding": 3, "is_polar": false, "nearest_neighbours_Å": {"Pd–F": 1.92, "Hg–F": 2.27, "K–F": 2.61}, "neighbours": {"K": "8 F at 2.61 to 2.70 Å", "Hg": "8 F at 2.27 to 2.67 Å [HgF₈ cube]", "Pd": "5 F (4 at 1.92 to 1.98 and 1 at 2.54 Å) [PdF₄ square, angles 85 to 94°]", "F1 and F2": "1 Pd at 1.96 to 1.97 Å, 1 Hg at 2.27 to 2.34 Å (Pd–F–Hg 111 to 124°) and 1 K at 2.64 to 2.69 Å", "F3": "2 Pd at 1.98 and 2.54 Å and 2 Hg at 2.50 and 2.67 Å", "F4": "1 Pd at 1.92 Å and 2 K at 2.61 and 2.70 Å"}, "shortest_distances_of_other_pairs_Å": {"Hg–Pd": 3.55, "K–Pd": 3.7, "Pd–Pd": 3.7}, "lowest_mixture_of_other_formulas": [{"formula": "PdF2", "space_group": "Pa-3", "share_of_atoms": 0.375, "formation_energy_eV_per_atom": -1.412, "structure_is_from": "the Materials Project"}, {"formula": "K2PdF6", "space_group": "P-3m1", "share_of_atoms": 0.375, "formation_energy_eV_per_atom": -2.335, "structure_is_from": "the Materials Project"}, {"formula": "HgF2", "space_group": "Fm-3m", "share_of_atoms": 0.25, "formation_energy_eV_per_atom": -1.614, "structure_is_from": "the Materials Project"}], "energy_above_that_mixture_meV_per_atom": 72}, "notes_on_the_results": {"notes": ["The states at the Fermi level are averaged over about 0.1 eV. Its bands overlap so little that this average may be what gives it most of them, so they and the Sommerfeld coefficient are only rough.", "Through its 8 F, Hg shares edges with 2 Hg and 4 Pd, and corners with 4 Pd. Through its 5 F, Pd shares edges with 2 Hg and 1 Pd, and corners with 2 Hg. That count leaves out K.", "The PdF₂ in the mixture lies 2 meV per atom below its usual form, which is in space group P4_2/mnm (COD 2310524).", "The magnetic order is undecided, since the lowest states are too close to rank with confidence.", "Any gap is under 0.05 eV, as the valence and conduction bands touch or nearly do.", "With spin–orbit coupling it has no gap, as the valence and conduction bands, of both spins together, touch. Without it there is none, as they touch."]}, "run_times": {"relaxation_and_ground_state": ["The learned potential PET-MAD, first guess at the structure, which DFT may not use (12 atoms): 15 s on 4 vCPUs (Intel Xeon).", "r²SCAN single point, 2 runs (12 atoms): 21 s (108 k-points, light settings) and 39 s (60 k-points, spin-polarised) on 4 vCPUs (Intel Xeon).", "r²SCAN single point, 28 runs (spin-polarised): from 7 s (12 atoms, 108 k-points, light settings) to 3.6 min (48 atoms, 144 k-points) on 16 vCPUs (Intel Xeon), summing to 15 min.", "r²SCAN relaxation (12 atoms, 216 k-points, spin-polarised, 10 steps): 83 s on 16 vCPUs (Intel Xeon).", "r²SCAN single point with band energies, 3 runs (12 atoms, 576 k-points, spin-polarised): from 34 s (bands at 61 k-points) to 73 s (bands at 679 k-points) on 16 vCPUs (Intel Xeon), summing to 2.7 min.", "r²SCAN single point with density of states (12 atoms, 108 k-points, 864-point k-mesh for the density of states, spin-polarised): 45 s on 16 vCPUs (Intel Xeon).", "r²SCAN+SOC single point with density of states (12 atoms, 108 k-points, 864-point k-mesh for the density of states): 5.8 min on 16 vCPUs (Intel Xeon).", "r²SCAN+SOC single point with band energies (12 atoms, 108 k-points, bands at 20 k-points): 51 s on 16 vCPUs (Intel Xeon).", "Together these used 7.1 vCPU-hours."]}}